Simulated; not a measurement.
{"formula": "Ba5Rh3", "space_group": "P6_3/mcm", "property": "orbital make-up of the electronic states", "method": {"name": "r²SCAN, with Löwdin's projections of the states", "program": "our DFT code", "known_error": "In our tests on 61 crystals, our DFT code and VASP agreed within 0.05 eV on a centre and 1 point on a share nine times in ten, but another choice of orbitals often changes a share by 10 to 60% of itself, and typically moves a centre by 0.1 eV, or by 0.3 for an early metal's d and 0.7 for a metal's p."}, "notes": ["Our DFT code projects the states on free atoms' orbitals, made orthogonal by Löwdin's method, and our own script averages over energy, so counts and shares are approximate.", "A shell's centre is the mean energy of the middle 80% of its filled states, over all its element's atoms, and its marks are the means around their 10% and 90% points. Its count includes its share of the bonds, so a formally empty shell has one too.", "Energies are from the Fermi level, and states are counted down to −12 eV, or −17 for Ba 5p. A shell may have gaps between its marks, so its centre is a mean and needn't be a level. Weight in a distant band can pull a mark far out, and the centre too.", "Densities of states are of both spins, and are converged to about 5%, except beside narrow peaks and in dips. Those at the Fermi level are averaged over about 0.1 eV, so beside a steep edge they take in its tail.", "The rest of the states lies in shells that aren't named, such as most elements' outer s, or in no orbital, as between the atoms. Most metals' empty p shells aren't projected on, so their neighbours' counts and shares take in part of that weight.", "The empty d shell of Ba is projected on for the shares, and not for the counts.", "The d shell of Ba is wide enough to take in part of the neighbours' states, so its weight at the Fermi level can be too high.", "These states are calculated without spin–orbit coupling, which would split Ba 5p."], "structure": {"cell": {"a": 8.957, "c": 7.394}, "sites": [["Ba", "4d", "1/3", "2/3", 0], ["Ba", "6g", 0.2668, 0, 0.25], ["Rh", "6g", 0.6234, 0, 0.25]], "relaxed_in": "r²SCAN", "starting_structure": "a calculated one from the Alexandria database"}, "values": {"filled_shells": {"Ba 5p": {"electrons_per_atom": 5.9, "centre_eV": -13.9, "lower_mark_eV": -14.5, "upper_mark_eV": -13.5}, "Rh 4d": {"electrons_per_atom": 9.1, "centre_eV": -1.64, "lower_mark_eV": -2.1, "upper_mark_eV": -1.2}}, "states_at_the_fermi_level_per_eV_per_atom": 0.56, "mean_states_per_eV_per_atom_in_ranges_from_the_fermi_level": {"−1.5 to 0 eV": 1.16, "−0.3 to 0 eV": 0.36, "0 to 0.3 eV": 0.83, "0 to 1.5 eV": 0.82}, "shares_at_the_fermi_level_percent": {"Ba 5d": 56, "Rh 4d": 15, "the rest": 29}, "states_at_the_fermi_level_per_eV_per_atom_of_its_element": {"Ba 5d": 0.51, "Rh 4d": 0.23}}, "ground_state": {"method": "r²SCAN", "program": "our DFT code", "energy_above_hull_meV_per_atom": 61, "magnetic_order": "none"}, "notes_on_the_results": {"notes": ["Within 1.5 eV of the Fermi level the density of states, per eV and atom and averaged over about 0.1 eV, is highest (4.25) at −1.45 eV. It stays above half of that from −2.23 to −1.23 eV, which reaches beyond those 1.5 eV. Within 1.5 eV of the Fermi level it is lowest (0.029) at −0.50 eV."]}, "run_times": {"this_property": ["Our DFT code, r²SCAN single point with density of states, 2 runs (16 atoms, 5×5×5 k-mesh, 9×9×9 k-mesh for the density of states): 38 to 53 s each on 16 vCPUs.", "Of these, the runs added for the analysis of the shells (methods run: r²SCAN) used 14 vCPU-minutes.", "Of these, the runs added for the analysis of the Fermi level (methods run: r²SCAN) used 10 vCPU-minutes.", "A calculation may also rest on runs that weren't added for it."]}}